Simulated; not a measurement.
{"series": "Ions by the loss of Me from BMe(OMe)ₙ, in the gas", "what_changes": "the number of OMe ligands, n", "about": "These values are gathered from the members' own records, and the series may have further members that aren't given here. A pair of members is compared in the methods that have both. The methods disagree on it if two put it in opposite orders, each by more than any stated margin, and it's otherwise too close to tell if one is within that margin. Signs are counted likewise. A percentage is null where the mean size is within the margin. Agreement between methods doesn't show that they're right.", "quantities": [{"quantity": "the threshold at 0 K of dissociative attachment, with the electron on what is lost, in eV", "methods_and_checks": ["A threshold is the least energy that an electron has to bring for the parts at rest, with no barrier or resonance calculated, and a negative one means that the step gives out energy. Single points in PySCF, in a triple-zeta basis with diffuse functions (quadruple zeta for CCSD(T)), on ωB97X-D3(BJ) structures, with a shared spin–orbit shift and, unless the value is vertical, zero-point energy. A member may never have been made. Each ion has the lowest form that any start reached. Other isomers weren't searched for, and may lie lower. Thresholds of attachment aren't checked against measurements."], "members": [{"member": "e⁻ + BMe → B + CH3⁻", "ωB97M-V": 4.0, "PBE0-D3(BJ)": 3.99, "r²SCAN-D4": 3.86, "B2GP-PLYP-D3(BJ)": 3.88, "CCSD(T)": 3.83}, {"member": "e⁻ + BMe(OMe) → B(OMe) + CH3⁻", "ωB97M-V": 2.23, "PBE0-D3(BJ)": 2.69, "r²SCAN-D4": 2.68, "B2GP-PLYP-D3(BJ)": 2.44, "CCSD(T)": 2.22}, {"member": "e⁻ + BMe(OMe)2 → B(OMe)2 + CH3⁻", "ωB97M-V": 4.54, "PBE0-D3(BJ)": 4.44, "r²SCAN-D4": 4.3, "B2GP-PLYP-D3(BJ)": 4.45, "CCSD(T)": 4.45}], "agreement": {"margin": 0.05, "all methods": {"on_each_member's_sign": {"agree": 3, "disagree": 0}, "on_each_pair's_order": {"agree": 3, "disagree": 0}}, "PBE0-D3(BJ) against ωB97M-V": {"on_each_member's_sign": {"agree": 3, "disagree": 0}, "on_each_pair's_order": {"agree": 3, "disagree": 0}, "mean_difference": 0.117, "mean_absolute_difference_as_percent_of_the_mean_size": 5.3, "mean_absolute_difference_in_changes_between_members_as_percent_of_their_mean_size": 24.2}, "r²SCAN-D4 against ωB97M-V": {"on_each_member's_sign": {"agree": 3, "disagree": 0}, "on_each_pair's_order": {"agree": 3, "disagree": 0}, "mean_difference": 0.0233, "mean_absolute_difference_as_percent_of_the_mean_size": 7.7, "mean_absolute_difference_in_changes_between_members_as_percent_of_their_mean_size": 29.9}, "B2GP-PLYP-D3(BJ) against ωB97M-V": {"on_each_member's_sign": {"agree": 3, "disagree": 0}, "on_each_pair's_order": {"agree": 3, "disagree": 0}, "mean_difference": 0.0, "mean_absolute_difference_as_percent_of_the_mean_size": 3.9, "mean_absolute_difference_in_changes_between_members_as_percent_of_their_mean_size": 14.3}, "CCSD(T) against ωB97M-V": {"on_each_member's_sign": {"agree": 3, "disagree": 0}, "on_each_pair's_order": {"agree": 3, "disagree": 0}, "mean_difference": -0.09, "mean_absolute_difference_as_percent_of_the_mean_size": 2.5, "mean_absolute_difference_in_changes_between_members_as_percent_of_their_mean_size": 6.9}}}, {"quantity": "the threshold at 0 K of dissociative ionisation, in eV", "methods_and_checks": ["A threshold is the least energy that an electron has to bring for the parts at rest, with no barrier or resonance calculated, and a negative one means that the step gives out energy. Single points in PySCF, in a triple-zeta basis with diffuse functions (quadruple zeta for CCSD(T)), on ωB97X-D3(BJ) structures, with a shared spin–orbit shift and, unless the value is vertical, zero-point energy. A member may never have been made. Each ion has the lowest form that any start reached. Other isomers weren't searched for, and may lie lower. The check that follows covers only the members that are marked as within it. On 16 measured thresholds of dissociative ionisation (of halomethanes, three hydrides and three carbonyls), ωB97M-V is off by a mean of 0.25 eV (2.1%), which passes the limit of 3% that was set beforehand, as do its trends."], "members": [{"member": "e⁻ + BMe → B⁺ + CH3 + 2 e⁻", "ωB97M-V": 12.3, "PBE0-D3(BJ)": 12.56, "r²SCAN-D4": 12.49, "B2GP-PLYP-D3(BJ)": 12.3, "CCSD(T)": 12.12}, {"member": "e⁻ + BMe(OMe) → B(OMe)⁺ + CH3 + 2 e⁻", "ωB97M-V": 11.34, "PBE0-D3(BJ)": 11.43, "r²SCAN-D4": 11.24, "B2GP-PLYP-D3(BJ)": 11.22, "CCSD(T)": 11.32}, {"member": "e⁻ + BMe(OMe)2 → B(OMe)2⁺ + CH3 + 2 e⁻", "ωB97M-V": 10.47, "PBE0-D3(BJ)": 10.48, "r²SCAN-D4": 10.36, "B2GP-PLYP-D3(BJ)": 10.33, "CCSD(T)": 10.54}], "agreement": {"margin": 0.05, "all methods": {"on_each_member's_sign": {"agree": 3, "disagree": 0}, "on_each_pair's_order": {"agree": 3, "disagree": 0}}, "PBE0-D3(BJ) against ωB97M-V": {"on_each_member's_sign": {"agree": 3, "disagree": 0}, "on_each_pair's_order": {"agree": 3, "disagree": 0}, "mean_difference": 0.12, "mean_absolute_difference_as_percent_of_the_mean_size": 1.1, "mean_absolute_difference_in_changes_between_members_as_percent_of_their_mean_size": 13.7}, "r²SCAN-D4 against ωB97M-V": {"on_each_member's_sign": {"agree": 3, "disagree": 0}, "on_each_pair's_order": {"agree": 3, "disagree": 0}, "mean_difference": -0.00667, "mean_absolute_difference_as_percent_of_the_mean_size": 1.2, "mean_absolute_difference_in_changes_between_members_as_percent_of_their_mean_size": 16.4}, "B2GP-PLYP-D3(BJ) against ωB97M-V": {"on_each_member's_sign": {"agree": 3, "disagree": 0}, "on_each_pair's_order": {"agree": 3, "disagree": 0}, "mean_difference": -0.0867, "mean_absolute_difference_as_percent_of_the_mean_size": 0.8, "mean_absolute_difference_in_changes_between_members_as_percent_of_their_mean_size": 7.7}, "CCSD(T) against ωB97M-V": {"on_each_member's_sign": {"agree": 3, "disagree": 0}, "on_each_pair's_order": {"agree": 3, "disagree": 0}, "mean_difference": -0.0433, "mean_absolute_difference_as_percent_of_the_mean_size": 0.8, "mean_absolute_difference_in_changes_between_members_as_percent_of_their_mean_size": 13.7}}}, {"quantity": "the threshold at 0 K of dissociative attachment, with the electron on what remains, in eV", "methods_and_checks": ["A threshold is the least energy that an electron has to bring for the parts at rest, with no barrier or resonance calculated, and a negative one means that the step gives out energy. Single points in PySCF, in a triple-zeta basis with diffuse functions (quadruple zeta for CCSD(T)), on ωB97X-D3(BJ) structures, with a shared spin–orbit shift and, unless the value is vertical, zero-point energy. A member may never have been made. Each ion has the lowest form that any start reached. Other isomers weren't searched for, and may lie lower. Thresholds of attachment aren't checked against measurements."], "members": [{"member": "e⁻ + BMe → B⁻ + CH3", "ωB97M-V": 3.73, "PBE0-D3(BJ)": 3.45, "r²SCAN-D4": 3.15, "B2GP-PLYP-D3(BJ)": 3.61, "CCSD(T)": 3.63}, {"member": "e⁻ + BMe(OMe)2 → B(OMe)2⁻ + CH3", "ωB97M-V": 4.05, "PBE0-D3(BJ)": 4.06, "r²SCAN-D4": 3.9, "B2GP-PLYP-D3(BJ)": 4.06, "CCSD(T)": 3.99}], "agreement": {"margin": 0.05, "all methods": {"on_each_member's_sign": {"agree": 2, "disagree": 0}, "on_each_pair's_order": {"agree": 1, "disagree": 0}}, "PBE0-D3(BJ) against ωB97M-V": {"on_each_member's_sign": {"agree": 2, "disagree": 0}, "on_each_pair's_order": {"agree": 1, "disagree": 0}, "mean_difference": -0.135, "mean_absolute_difference_as_percent_of_the_mean_size": 3.7, "mean_absolute_difference_in_changes_between_members_as_percent_of_their_mean_size": 90.6}, "r²SCAN-D4 against ωB97M-V": {"on_each_member's_sign": {"agree": 2, "disagree": 0}, "on_each_pair's_order": {"agree": 1, "disagree": 0}, "mean_difference": -0.365, "mean_absolute_difference_as_percent_of_the_mean_size": 9.4, "mean_absolute_difference_in_changes_between_members_as_percent_of_their_mean_size": 134.4}, "B2GP-PLYP-D3(BJ) against ωB97M-V": {"on_each_member's_sign": {"agree": 2, "disagree": 0}, "on_each_pair's_order": {"agree": 1, "disagree": 0}, "mean_difference": -0.055, "mean_absolute_difference_as_percent_of_the_mean_size": 1.7, "mean_absolute_difference_in_changes_between_members_as_percent_of_their_mean_size": 40.6}, "CCSD(T) against ωB97M-V": {"on_each_member's_sign": {"agree": 2, "disagree": 0}, "on_each_pair's_order": {"agree": 1, "disagree": 0}, "mean_difference": -0.08, "mean_absolute_difference_as_percent_of_the_mean_size": 2.1, "mean_absolute_difference_in_changes_between_members_as_percent_of_their_mean_size": 12.5}}}]}